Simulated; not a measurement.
{"formula": "BiGaTe", "space_group": "Pm", "property": "electric field gradients and quadrupole couplings", "method": {"name": "r²SCAN+rVV10", "program": "dft", "known_error": "In our tests on 74 crystals, 83 quadrupole couplings of various elements lay typically 10% from the measured ones, and within 25% four times in five, though small ones can be far off."}, "notes": ["The gradients are for atoms at rest. Vzz is the tensor's principal value of largest size. A coupling is the size of eQVzz/h, for the isotope's tabulated quadrupole moment Q (Stone, IAEA, INDC(NDS)-0833, 2021, and for Bi arXiv:2503.19488). A site's number counts its element's sites in the structure's order. The gradients are calculated with harder PAW data than usual, which can change the gradients at elements other than Bi by about a tenth.", "Spin–orbit coupling is left out, which can move the gradients at and beside Bi and Te. In our tests it moved some heavy elements' by next to nothing, and Bi's in Bi₂Se₃ by over half.", "The remaining notes are on the crystal's structure and ground state.", "The ground state's two gaps alone don't show whether spin–orbit coupling has inverted the bands.", "Without spin–orbit coupling, the gap in r²SCAN+rVV10 of a compound of Pb, Bi or Po can be far wider than the real one, as it is in PbTe and Bi₂Te₃.", "With spin–orbit coupling a gap in r²SCAN+rVV10 is usually too narrow, unless the bands are inverted, so it needn't be nearer the real one than the gap without."], "caution": "Some of these results are doubtful; see the notes after them.", "values": {"sites": {"Bi1": {"Vzz_1e21_V_per_m2": -24.7, "asymmetry": 0.02, "Vzz_axis": "at 32° to its shortest bond (to Ga)", "isotope": "209Bi", "quadrupole_coupling_size_MHz": 252, "highest_NQR_line_MHz": 41.9}, "Bi2": {"Vzz_1e21_V_per_m2": -20.9, "asymmetry": 0.12, "Vzz_axis": "at 41° to its shortest bond (to Ga)", "isotope": "209Bi", "quadrupole_coupling_size_MHz": 213, "highest_NQR_line_MHz": 35.5}, "Ga1": {"Vzz_1e21_V_per_m2": -5.64, "asymmetry": 0.03, "isotope": "69Ga", "quadrupole_coupling_size_MHz": 23.3, "highest_NQR_line_MHz": 11.7}, "Ga2": {"Vzz_1e21_V_per_m2": -5.69, "asymmetry": 0.05, "isotope": "69Ga", "quadrupole_coupling_size_MHz": 23.5, "highest_NQR_line_MHz": 11.8}, "Te1": {"Vzz_1e21_V_per_m2": 9.52, "asymmetry": 0.94}, "Te2": {"Vzz_1e21_V_per_m2": -21.1, "asymmetry": 0.08}}}, "structure": {"cell": {"a": 6.856, "b": 4.163, "c": 7.632, "beta": 106.73}, "sites": [["Bi", "1a", 0, 0, 0], ["Bi", "1b", 0.3189, 0.5, 0.0157], ["Ga", "1a", 0.0438, 0, 0.3646], ["Ga", "1b", 0.5022, 0.5, 0.3856], ["Te", "1a", 0.4261, 0, 0.5795], ["Te", "1b", 0.9066, 0.5, 0.5156]], "relaxed_in": "r²SCAN+rVV10", "starting_structure": "a calculated one from the Alexandria database"}, "ground_state": {"method": "r²SCAN+rVV10", "program": "dft", "energy_above_hull_meV_per_atom": 50, "magnetic_order": "none"}, "notes_on_the_results": {"notes": ["By Löwdin's projections, Bi1's p orbital along the axis of Vzz holds 1.15 electrons, and the two across it 0.97 each on average; Bi2's p orbital along the axis of Vzz holds 1.15 electrons, and the two across it 0.98 each on average. These counts move charge from anions to cations, so they compare only between sites with like neighbours, and to about 0.03 electron. In our tests an imbalance of under 0.2 electron followed the gradient poorly.", "Where the asymmetry is near 1, Vzz's sign and axis say little."]}, "run_times": {"this_property": ["r²SCAN+rVV10 single point with electric field gradients (6 atoms, 200 k-points, 800 eV cutoff): 1.9 min on 4 vCPUs (AMD EPYC).", "r²SCAN+rVV10 single point (6 atoms, 200 k-points): 28 s on 4 vCPUs (AMD EPYC).", "Together these used 9.6 vCPU-minutes."]}}